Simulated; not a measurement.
{"formula": "Pd2NiAl", "space_group": "I4/mmm", "property": "Bader charges", "method": {"name": "r²SCAN, with Bader's analysis of the density", "program": "our DFT code", "known_error": "In our tests on over 100 crystals, our DFT code's and VASP's mean charges of an element differed by 0.01 e in the median, and by about 0.3 e at most, in perchlorates, where our DFT code's match a calculation with all the electrons."}, "notes": ["A Bader charge is not an oxidation state: in a salt it's usually smaller, and in an alloy it also counts how the atoms share the space.", "Our own script averages the atoms' charges, and gives any maximum of the density on a bond between two like atoms of a non-metal or metalloid to those atoms.", "Electrons between the atoms, as in an electride, count as an atom's unless the density has a maximum there.", "The remaining notes are on the crystal's structure and ground state.", "r²SCAN can give a metal moments that are too large, or that the real one lacks, and can choose the wrong order."], "caution": "The crystal's structure or ground state is in some doubt; see the notes after the results.", "values": {"mean_charges_e": {"Pd": -0.97, "Ni": 0.07, "Al": 1.87}, "mean_basin_volumes_Å3": {"Pd": 17.9, "Ni": 11.4, "Al": 6.3}}, "structure": {"cell": {"a": 3.982, "c": 6.748}, "sites": [["Pd", "4d", 0, 0.5, 0.25], ["Ni", "2a", 0, 0, 0], ["Al", "2b", 0, 0, 0.5]], "relaxed_in": "r²SCAN", "starting_structure": "a calculated one from the Alexandria database"}, "ground_state": {"method": "r²SCAN", "program": "our DFT code", "energy_above_hull_meV_per_atom": 77, "magnetic_order": "antiferromagnetic"}, "notes_on_the_results": {"notes": ["The remaining notes are on the crystal's structure and ground state.", "In its magnetic order, a distortion strains the crystal by up to 0.2%, which is averaged out in the structure that is given."]}, "run_times": {"this_property": ["Our DFT code, r²SCAN single point with Bader charges (8 atoms, 2,304 k-points, spin-polarised): 1.8 min on 16 vCPUs (AMD EPYC)."]}}